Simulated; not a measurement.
{"formula": "Ra2CuGe2O7", "space_group": "P-42_1m", "property": "electric field gradients and quadrupole couplings", "method": {"name": "r²SCAN+U (U = 3 eV on Cu)", "program": "dft", "known_error": "In our tests on 74 crystals, none a known magnet or with a U, 83 quadrupole couplings lay typically 10% from the measured ones, but small ones can be far off, and in four salts with nearly degenerate d orbitals Fe's Mössbauer splittings were mostly 1.6 to 3 times too large."}, "notes": ["The gradients are for atoms at rest. Vzz is the tensor's principal value of largest size. A coupling is the size of eQVzz/h, for the isotope's tabulated quadrupole moment Q (Stone, IAEA, INDC(NDS)-0833, 2021). A site's number counts its element's sites in the structure's order.", "We haven't compared a gradient at Ra with measurement, so the known error doesn't cover it.", "The gradients are those of the magnetic state, whose order, uneven filling of the orbitals or slight distortion can give a site a gradient or an asymmetry that the structure's symmetry forbids. Where it makes a site's atoms differ, the largest is given. An NQR line leaves out the hyperfine field of that order, which would split it.", "The values leave out spin–orbit coupling.", "The remaining notes are on the crystal's structure and ground state.", "Nearly all the compounds of Ra from which the hull is built are copies of like elements' compounds, so a missing competing phase is likelier than usual.", "In our tests on ten oxides and oxychlorides of divalent Cu, the gap in r²SCAN with a U missed measured ones by 0.4 eV on average, and was from 1.0 too narrow to 0.4 too wide.", "r²SCAN+U can choose the wrong magnetic order, or give one to a crystal that really has none."], "caution": "The crystal's structure or ground state is in some doubt; see the notes after the results.", "structure": {"cell": {"a": 8.598, "c": 5.568}, "sites": [["Ra", "4e", 0.1669, 0.6669, 0.4923], ["Cu", "2a", 0, 0, 0], ["Ge", "4e", 0.3623, 0.8623, 0.0211], ["O", "2c", 0, 0.5, 0.8567], ["O", "4e", 0.3668, 0.8668, 0.7115], ["O", "8f", 0.0801, 0.1875, 0.8425]], "relaxed_in": "r²SCAN+U (U = 3 eV on Cu)", "starting_structure": "a guess, made by putting other elements into another crystal's structure, with its cell estimated from like compounds, by learned potentials and a fit to DFT's volumes"}, "values": {"sites": {"Ra": {"Vzz_1e21_V_per_m2": -27.1, "asymmetry": 0.58}, "Cu": {"Vzz_1e21_V_per_m2": -19.6, "asymmetry": 0.0, "Vzz_axis": "along c", "isotope": "63Cu", "quadrupole_coupling_size_MHz": 104, "highest_NQR_line_MHz": 52.2}, "Ge": {"Vzz_1e21_V_per_m2": 8.66, "asymmetry": 0.54, "isotope": "73Ge", "quadrupole_coupling_size_MHz": 41.0, "highest_NQR_line_MHz": 6.67}, "O1": {"Vzz_1e21_V_per_m2": 9.97, "asymmetry": 0.48, "isotope": "17O", "quadrupole_coupling_size_MHz": 6.17, "highest_NQR_line_MHz": 1.78}, "O2": {"Vzz_1e21_V_per_m2": 9.77, "asymmetry": 0.08, "isotope": "17O", "quadrupole_coupling_size_MHz": 6.05, "highest_NQR_line_MHz": 1.81}, "O3": {"Vzz_1e21_V_per_m2": 8.86, "asymmetry": 0.66, "isotope": "17O", "quadrupole_coupling_size_MHz": 5.48, "highest_NQR_line_MHz": 1.54}}}, "ground_state": {"method": "r²SCAN+U", "program": "dft", "energy_above_hull_meV_per_atom": 21, "magnetic_order": "antiferromagnetic"}, "notes_on_the_results": {"notes": ["By Löwdin's projections, Cu's d orbitals hold 9.24 electrons, and dxy + dx²−y² − (dxz + dyz)/2 − dz² is −0.69, with z along the axis of Vzz. These counts move charge from anions to cations, so they compare only between sites with like neighbours, and to about 0.03 electron. A positive imbalance makes Vzz more positive, but uneven p orbitals, which aren't counted, often outweigh it.", "The remaining notes are on the crystal's structure and ground state.", "The electrons with a U may settle in several states, and this is the lowest that a search found in this cell."]}, "run_times": {"this_property": ["r²SCAN+U single point with electric field gradients (24 atoms, 90 k-points, spin-polarised): 94 s on 16 vCPUs (Intel Xeon).", "r²SCAN+U single point (24 atoms, 90 k-points, spin-polarised): 92 s on 16 vCPUs (Intel Xeon).", "Together these used 50 vCPU-minutes."]}}